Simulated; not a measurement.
{"formula": "C8H14I2N2", "space_group": "Cmce", "property": "refractive index and optical absorption", "method": {"name": "r²SCAN+rVV10 by independent particles, moved to HSE06's gap, without excitons, local fields, phonons or spin–orbit coupling", "program": "dft", "known_error": "In our tests on three crystals of molecules or rare-gas atoms the refractive index was 6 to 9% too high, partly because their relaxed cells are denser than the measured ones."}, "notes": ["Local fields, which are strong in a molecule or a molecular ion, would lower the index most along its bonds, and can halve the birefringence. If p, d or f levels of I form a band edge, spin–orbit coupling mixes them, which can brighten a weak or forbidden transition, though not one that parity forbids, and can shrink the spread between polarisations.", "The onsets rest on HSE06's gap, which is too narrow in such crystals, and leave out excitons, which lower a real edge and so take back much of that error, or reverse it. In our two tests, that gap lay 0.3 and 0.4 eV above the measured edge of absorption.", "The remaining notes are on the crystal's structure and ground state.", "With spin–orbit coupling a gap in r²SCAN+rVV10 is usually too narrow, so it needn't be nearer the real one than the gap without."], "caution": "Some of these results are doubtful; see the notes after them.", "structure": {"cell": {"a": 9.17, "b": 11.596, "c": 11.011}, "sites": [["C", "16g", 0.1298, 0.0496, 0.0361], ["C", "16g", 0.2343, 0.1052, 0.4223], ["H", "8f", 0, 0.1683, 0.1217], ["H", "16g", 0.1661, 0.1268, 0.5009], ["H", "16g", 0.1716, 0.0441, 0.3669], ["H", "16g", 0.244, 0.1829, 0.1304], ["N", "8f", 0, 0.0934, 0.0678], ["I", "8f", 0, 0.1589, 0.7362]], "relaxed_in": "r²SCAN+rVV10", "starting_structure": "a measured one from the Crystallography Open Database"}, "values": {"refractive_index_at_long_wavelengths": 1.88, "electronic_permittivity": 3.55, "refractive_index_at_589_nm": 2.07, "refractive_index_at_589_nm_by_polarisation": {"along a": 2.23, "along b": 1.99, "along c": 1.97}, "birefringence_at_long_wavelengths": 0.223, "birefringence_at_589_nm": 0.266, "abbe_number": null, "onset_of_direct_absorption_at_1_per_μm_eV": 1.76, "onset_above_band_gap_eV": 0.03, "onset_of_direct_absorption_at_10_per_μm_eV": 2.37, "direct_absorption_at_589_nm_per_μm": 0.99, "efficiency_of_an_ideal_solar_cell_0.5_μm_thick_by_direct_absorption_percent": 21.6}, "ground_state": {"method": "r²SCAN+rVV10", "program": "dft", "energy_above_hull_meV_per_atom": 136, "magnetic_order": "none"}, "notes_on_the_results": {"notes": ["Every transition is moved up by 0.65 eV, which makes the least direct gap 1.73 eV, as in HSE06. That is also its band gap.", "The transition across r²SCAN+rVV10's least direct gap, at Γ, is weak: its Kane energy 2|p|²/m is 0.04 eV, as a mean over polarisations (0.13 along a, 0.00 along b and 0.00 along c). The first transition at that point whose mean Kane energy is 1 eV or more lies 2.36 eV higher.", "Some polarisation reaches 1 per μm at 1.73 eV, and at 2.35 eV all of them do, a spread of 0.62 eV. By axis, it is first reached at 1.73 eV along a, 2.33 eV along b and 2.27 eV along c. In between, the strongest absorption falls back to 1.7 per μm, at 2.17 eV.", "Up to 9 eV, the mean ε₂, smoothed by 0.1 eV, has peaks of 2.7 at 2.5 eV, 4.5 at 4.1 eV, 2.9 at 5.6 eV and 6.9 at 7.9 eV.", "Light of 589 nm lies above the direct gap, so the index there is the real part of a complex one, which we haven't tested and which can change fast with the wavelength. The mean index doesn't rise from 656 nm to 486, where it is 2.00 and 1.53, so it has no Abbe number.", "Sunlight (AM1.5G) offers 21.7 mA/cm² above the band gap of 1.73 eV, of which a film 500 nm thick on a mirror, with no reflection at its front, absorbs 16.5. With only the radiative loss of a perfect absorber with that gap, a film's efficiency would be 21.6%.", "Spin–orbit coupling, which is left out, narrows the least direct gap by 0.13 eV, and may move the onsets by as much.", "The remaining notes are on the crystal's structure and ground state.", "In our tests on crystals of molecules, so narrow a gap in r²SCAN+rVV10 was typically 25 to 40% narrower than HSE06's, which may itself be too narrow."]}, "run_times": {"this_property": ["HSE06 single point with band energies (52 atoms, 32 k-points, bands at 1 k-point): 32 s on 32 vCPUs (Intel Xeon).", "r²SCAN+rVV10 single point with independent-particle optics (52 atoms, 32 k-points, 225 bands, k·p interpolation between the k-points): 1.8 min on 16 vCPUs (AMD EPYC).", "r²SCAN+rVV10 single point with independent-particle optics (52 atoms, 32 k-points, 1 k-point for the optics, 64 empty bands): 13 s on 16 vCPUs (AMD EPYC).", "Together these used 49 vCPU-minutes."]}}